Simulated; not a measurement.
{"formula": "BaNi(SeO3)2", "space_group": "C2/c", "property": "orbital make-up of the electronic states", "method": {"name": "r²SCAN+U (U = 2.4 eV on Ni), with Löwdin's projections of the states", "program": "our DFT code", "known_error": "In our tests on eleven compounds of Cr to Ni, VASP's U, which acts on other orbitals than our DFT code's, gave the d states 1 to 9 points more of the valence edge, in one made the lowest empty state another band's, and moved the d states' centre up by up to 0.4 eV and the anion's p down by up to 0.6 in the five where those were compared, while another choice of orbitals often changes a share by 10 to 60% of itself."}, "notes": ["Our DFT code projects the states on free atoms' orbitals, made orthogonal by Löwdin's method, and our own script averages over energy, so counts and shares are approximate.", "A shell's centre is the mean energy of the middle 80% of its filled states, over all its element's atoms, and its marks are the means around their 10% and 90% points. Its count includes its share of the bonds, so a formally empty shell has one too.", "What a shell has below the lowest energy that is counted, as in the 2s bands of N, O and F, is left out, so its count can be short.", "Energies are from the valence-band top, and states are counted down to −12 eV, or −17 for Ba 5p. A shell may have gaps between its marks, so its centre is a mean and needn't be a level. Weight in a distant band can pull a mark far out, and the centre too.", "The U lowers the filled states of the shell that it acts on and raises the empty ones, so these figures depend on its size.", "The shares of the highest filled and the lowest empty state are means over any states that are degenerate with them. Those within 0.3 eV can differ, since a flatter band nearby can outweigh that state.", "The rest of the states lies in shells that aren't named, such as most elements' outer s, or in no orbital, as between the atoms. Most metals' empty p shells aren't projected on, so their neighbours' counts and shares take in part of that weight.", "The empty d shell of Ba is projected on for the shares, and not for the counts.", "The d shell of Ba is wide enough to take in part of the neighbours' states, so its weight in the filled states can be too high.", "These states are calculated without spin–orbit coupling, which would split Ba 5p and Se 4p.", "The remaining notes are on the crystal's structure and ground state.", "In our tests on oxides of divalent Mn or Ni, the gap in r²SCAN with a U was mostly too narrow, by up to 1.8 eV.", "r²SCAN+U can choose the wrong magnetic order, or give one to a crystal that really has none."], "caution": "The crystal's structure or ground state is in some doubt; see the notes after the results.", "values": {"filled_shells": {"Ba 5p": {"electrons_per_atom": 6.0, "centre_eV": -10.48, "lower_mark_eV": -11.2, "upper_mark_eV": -9.4}, "Ni 3d": {"electrons_per_atom": 8.2, "centre_eV": -3.12, "lower_mark_eV": -5.5, "upper_mark_eV": -1.1}, "Se 4p": {"electrons_per_atom": 2.1, "centre_eV": -5.18, "lower_mark_eV": -7.2, "upper_mark_eV": -1.6}, "O 2p": {"electrons_per_atom": 5.0, "centre_eV": -2.77, "lower_mark_eV": -6.5, "upper_mark_eV": -0.8}}, "shares_within_0.3_eV_of_the_valence_band_top_percent": {"O 2p": 72, "Ni 3d": 22, "Se 4p": 1, "Ba 5d": 1, "the rest": 4}, "shares_within_0.3_eV_of_the_conduction_band_bottom_percent": {"Ni 3d": 78, "O 2p": 8, "Se 4p": 2, "the rest": 11}, "shares_of_the_highest_filled_state_percent": {"O 2p": 73, "Ni 3d": 21, "Se 4p": 2, "the rest": 4}, "shares_of_the_lowest_empty_state_percent": {"Ni 3d": 74, "O 2p": 7, "Se 4p": 3, "Ba 5d": 2, "the rest": 13}, "other_spins_edge_below_the_valence_band_top_eV": 0.37, "other_spins_edge_above_the_conduction_band_bottom_eV": 1.99, "top_and_bottom_have_opposite_spins": true}, "structure": {"cell": {"a": 7.824, "b": 5.202, "c": 15.921, "beta": 97.52}, "sites": [["Ba", "4e", 0, 0.0185, 0.25], ["Ni", "4a", 0, 0, 0], ["Se", "8f", 0.1619, 0.4965, 0.4104], ["O", "8f", 0.0676, 0.209, 0.906], ["O", "8f", 0.0062, 0.2949, 0.0811], ["O", "8f", 0.189, 0.4592, 0.3084]], "relaxed_in": "r²SCAN+U (U = 2.4 eV on Ni)", "starting_structure": "a calculated one from the Open Quantum Materials Database"}, "ground_state": {"method": "r²SCAN+U", "program": "our DFT code", "energy_above_hull_meV_per_atom": 68, "magnetic_order": "ferromagnetic", "kind_of_order_is_decided_in_this_method": false}, "notes_on_the_results": {"notes": ["The highest energy at which Ba 5p holds most of the states is −9.81 eV, and the next band begins 2.80 eV above that.", "The remaining notes are on the crystal's structure and ground state.", "The crystal lies 68 meV per atom above another structure of this formula, one built by analogy with a form of BaCoSe₂O₆, in space group Pnma.", "The magnetic order is undecided, since the lowest states are too close to rank with confidence.", "The electrons with a U may settle in several states, and this is the lowest that a search found in this cell."]}, "run_times": {"this_property": ["Our DFT code, r²SCAN+U single point with density of states, 2 runs (20 atoms, 108 k-points, 676-point k-mesh for the density of states, spin-polarised): 89 s to 2.3 min each on 16 vCPUs (AMD EPYC).", "Of these, the runs added for the analysis of the shells (methods run: r²SCAN+U) used 36 vCPU-minutes.", "Of these, the runs added for the analysis of the band edges (methods run: r²SCAN+U) used 24 vCPU-minutes.", "A calculation may also rest on runs that weren't added for it."]}}